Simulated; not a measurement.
{"formula": "Na2MnUN4", "space_group": "P2/m", "property": "magnetic ground state among collinear orders", "method": {"name": "r²SCAN", "program": "dft", "known_error": "On insulators without a U in our tests, it told rightly whether a magnet has a net moment or is an antiferromagnet in 124 of 135, missed measured ordered moments by 0.4 μB on average, and gave an order to 9 of 22 that really have none. Its competing phases and elements may have used any of our builds. Put on one zero, their energies agreed within 0.13 meV per atom in nine of ten, but about one magnetic run in fifty ended in another state."}, "notes": ["The moments are spins alone, and a site's is that within a sphere whose radius is about 0.4 of its atom's shortest bond.", "A label such as N1 counts that element's sites, in the structure's order.", "The values with spin–orbit coupling rest on a further run, with no atom moved and the spins started along c. All the others leave it out.", "One of its competing phases is an azide, and r²SCAN makes azides too stable beside N₂. So an azide can seem stable though the real one would release energy by giving off N₂.", "In our tests against measurement, r²SCAN bound U₂N₃ too strongly, by 0.12 to 0.15 eV per atom, though it had UN's formation energy right.", "With spin–orbit coupling a gap in r²SCAN is usually too narrow, so it needn't be nearer the real one than the gap without."], "caution": "Some of these results are doubtful; see the notes after them.", "values": {"magnetic_order": "antiferromagnetic", "kind_of_order_is_decided_in_this_method": true, "net_moment_μB_per_formula_unit": 0.0, "site_moments_μB": {"Mn": [2.75, -2.75], "U": [0.13, -0.13], "N1": [0.11, -0.11], "N2": [0.04, -0.04]}, "with_spin_orbit": {"sizes_of_spin_moments_μB": {"Mn": 2.76}}, "without_it_on_the_same_k_points": {"sizes_of_spin_moments_μB": {"Mn": 2.75}}, "list_of_orders": [{"order": "the ground state's order (spins opposed in none of the Mn–Mn pairs at 3.34 Å, none at 5.32 Å and all at 5.88 Å)", "energy_meV_per_magnetic_atom": -1.6}, {"order": "spins opposed in none of the Mn–Mn pairs at 3.34 Å, none at 5.32 Å and half at 5.88 Å", "energy_meV_per_magnetic_atom": -0.8}, {"order": "parallel spins", "energy_meV_per_magnetic_atom": 0}, {"order": "spins opposed in none of the Mn–Mn pairs at 3.34 Å, half at 5.32 Å and all at 5.88 Å", "energy_meV_per_magnetic_atom": 7.5}, {"order": "spins opposed in all of the Mn–Mn pairs at 3.34 Å, all at 5.32 Å and none at 5.88 Å", "energy_meV_per_magnetic_atom": 45}]}, "structure": {"cell": {"a": 5.32, "b": 3.336, "c": 5.879, "beta": 107.4}, "sites": [["Na", "1a", 0, 0, 0], ["Na", "1e", 0.5, 0.5, 0], ["Mn", "1f", 0, 0.5, 0.5], ["U", "1g", 0.5, 0, 0.5], ["N", "2m", 0.2202, 0, 0.6864], ["N", "2n", 0.259, 0.5, 0.3105]], "relaxed_in": "r²SCAN", "starting_structure": "a calculated one from the Alexandria database"}, "ground_state": {"method": "r²SCAN", "program": "dft", "energy_above_hull_meV_per_atom": 9}, "notes_on_the_results": {"notes": ["By their coarse meshes of k-points, the list's energies can be several meV off.", "Spins are parallel out to 5.32 Å, and opposed in all of the Mn–Mn pairs at 5.88 Å and in none at 6.28 Å. The spins form alternating (001) layers, 5.6 Å apart.", "This is the lowest state found from 12 collinear starts. The list's distances and energies, per Mn, are from rougher runs with fewer k-points, on the structure relaxed from parallel spins. With the full k-points, and relaxed only where that promised a gain, this state lies 1.6 meV per Mn below parallel spins. Relaxing this order promised next to no gain, so its structure is the one to which the parallel start relaxed. The list leaves out further states, from +16.6 up.", "Without a U, the gap in r²SCAN of a compound with moments on an open d shell can be several times too narrow."]}}